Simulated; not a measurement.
{"formula": "Sc2MgHfRh4", "space_group": "R-3m", "property": "plasma frequency and Fermi velocity", "method": {"name": "r²SCAN", "program": "The DFT code and BoltzTraP2 26.3.1", "known_error": "In our tests on 28 metals, its plasma frequencies missed the measured ones by 13% in the median and were mostly too high, most of all in the magnets Fe and FeSn, at 1.7 and 2.6 times the measured."}, "notes": ["BoltzTraP2 interpolated the bands from 396 irreducible k-points. The sums over the Fermi surface are at 300 K, without spin–orbit coupling. The plasma frequency is Drude's, unscreened. All electrons are taken to have one mean free path λ, which isn't calculated. Correlations that make electrons heavier are left out."], "values": {"plasma_frequency_eV": 3.81, "rms_fermi_velocity_1e5_m_per_s": 6.24, "resistivity_times_mean_free_path_1e-16_ohm_m2": 22.8, "lowest_plasma_frequency_eV": 3.69, "highest_plasma_frequency_eV": 3.87, "resistivity_times_mean_free_path_along_best_axis_1e-16_ohm_m2": 22.1, "resistivity_times_mean_free_path_along_worst_axis_1e-16_ohm_m2": 24.5}, "structure": {"cell": {"a": 4.521, "c": 22.055}, "sites": [["Sc", "6c", 0, 0, 0.2549], ["Mg", "3a", 0, 0, 0], ["Hf", "3b", 0, 0, 0.5], ["Rh", "6c", 0, 0, 0.1271], ["Rh", "6c", 0, 0, 0.3777]], "relaxed_in": "r²SCAN", "starting_structure": "a calculated one from the Alexandria database"}, "ground_state": {"method": "r²SCAN", "program": "dft", "energy_above_hull_meV_per_atom": 8, "magnetic_order": "none"}, "notes_on_the_results": {"notes": ["The plasma frequency is 3.87 eV in the ab plane and 3.69 along c, with a root mean square of 3.81. On their own k-mesh, these sums have 0.23 states per eV and atom at the Fermi level.", "The resistivity times λ is 22.1 × 10⁻¹⁶ Ω m² in the ab plane and 24.5 along c, with a harmonic mean of 22.8."]}, "run_times": {"this_property": ["r²SCAN single point with band energies, 2 runs (8 atoms, 392 k-points): 11 s (bands at 58 k-points) and 21 s (bands at 169 k-points) on 4 vCPUs (AMD EPYC).", "r²SCAN single point with band energies, 3 runs (8 atoms, 392 k-points): from 9 s (bands at 396 k-points) to 12 s (bands at 320 k-points) on 16 vCPUs (AMD EPYC), summing to 31 s.", "BoltzTraP2, band interpolation and Boltzmann transport, 3 runs (8 atoms): from 12 s (3 bands, 58 irreducible k-points) to 14 s (4 bands, 169 irreducible k-points) on 4 vCPUs (AMD EPYC), summing to 39 s.", "Together these used 13 vCPU-minutes."]}}